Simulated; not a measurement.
{"formula": "TiVCu4In2", "space_group": "P4/mmm", "property": "magnetocrystalline anisotropy and orbital moments", "method": {"name": "r²SCAN with spin–orbit coupling, in the projected form, by second variation, summed by tetrahedra", "program": "dft", "known_error": "On 20 ferromagnetic metals in our tests, given their measured structures and orders, it had the measured easy direction for 16 and the anisotropy constant within a factor of two for 10, but another order can reverse its sign. r²SCAN has no unique form for spins that can tilt. On 60 random magnets with small cells, in the DFT code but with smearing, older PAW data and coarser k-meshes, the spin–orbit part in its multicollinear form, which we trust less, differed from the projected form's by a median of 21%, and had the other sign for 6. In the projected form, second variation came within 10% of self-consistent runs for 56 of the 58 of those that had both."}, "notes": ["In the calculated order, spins are opposed in half of the V–V pairs at 4.39 Å and in all at 6.16 Å. The real crystal's pattern can be another.", "The anisotropy is for 0 K, and includes the dipolar energy. We haven't tested the orbital moments against measurements.", "The remaining notes are on the crystal's structure and ground state.", "r²SCAN can give a metal moments that are too large, or that the real one lacks, and can choose the wrong order."], "caution": "The crystal's structure or ground state is in some doubt; see the notes after the results.", "structure": {"cell": {"a": 4.393, "c": 6.159}, "sites": [["Ti", "1a", 0, 0, 0], ["V", "1d", 0.5, 0.5, 0.5], ["Cu", "4i", 0, 0.5, 0.2445], ["In", "1b", 0, 0, 0.5], ["In", "1c", 0.5, 0.5, 0]], "relaxed_in": "r²SCAN", "starting_structure": "a calculated one from the Open Quantum Materials Database"}, "values": {"anisotropy_constant_MJ_per_m3": 0.036, "anisotropy_energy_meV_per_magnetic_atom": 0.027, "easy_axis": "a", "hard_axis": "b", "direction_is_clear_of_the_k_point_error": true, "orbital_moments_μB": {"spins along a": {"V": -0.035}, "spins along c": {"V": -0.035}}}, "ground_state": {"method": "r²SCAN", "program": "dft", "energy_above_hull_meV_per_atom": 55, "magnetic_order": "antiferromagnetic"}, "notes_on_the_results": {"notes": ["Spin–orbit coupling is added to the collinear state by second variation. In r²SCAN the spin moments within atomic spheres are V ±2.37 μB.", "The easiest direction is a. Spins along c cost 0.0268 meV per magnetic atom more, and along b, the hardest, 0.0398. The barrier between the first two is K = 0.0361 MJ/m³, to within about 0.0026 from the k-points and how they are summed. The order has less symmetry than the crystal, and this is for the domain whose spins are reversed by the shortest step along b and kept by that along a.", "In meV per magnetic atom, the energy along c less that along a is made of +0.0201 from spin–orbit coupling in second variation with smearing, −0.0039 from removing the smearing and +0.0106 from the dipolar fields between the atoms (without a sample's shape). Half the change in each element's spin–orbit energy is Ti −0.0252, V +0.0124, Cu +0.0108, In +0.0210. That splits what two elements cause together equally between them, and would add up to the first part if second order were exact.", "Orbital moments are means over a site's atoms, projected on orthogonalised (Löwdin) atomic orbitals, in second variation, and positive where parallel to the atom's spin.", "The dipolar part is summed over the spin density of the run without spin–orbit coupling. It leaves out each atom's field on itself, taking an atom to be all the points that lie nearest to it. With touching spheres as the atoms, it would be +0.0105 meV per magnetic atom, in place of +0.0106.", "In its projected form, r²SCAN sees the spin density only along the direction that is being tested, so a tilt of the spins away from that direction has no exchange field.", "The finest k-mesh has 1,200 points. The directions' energies are summed on it by tetrahedra, which have no smearing but converge more slowly with the k-mesh. The density, the spin and orbital moments and the elements' shares have a Gaussian smearing of 0.1 eV. The PAW data and the cutoff, of 495 eV, are the defaults of the DFT code.", "The remaining notes are on the crystal's structure and ground state.", "In its magnetic order, a distortion strains the crystal by up to 0.2%, which is averaged out in the structure that is given."]}, "run_times": {"this_property": ["r²SCAN single point (16 atoms, 150 k-points, spin-polarised): 20 s on 8 vCPUs (Intel Xeon).", "NumPy and SciPy, dipolar sum over the spin density: 5 s on 8 vCPUs (Intel Xeon).", "r²SCAN single point with force-theorem magnetic anisotropy, continued from the converged state (16 atoms, 150 k-points, 1,200-point k-mesh for the non-self-consistent bands, spin-polarised): 5.0 min on 8 vCPUs (Intel Xeon).", "Together these used 43 vCPU-minutes."]}}